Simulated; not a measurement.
{"formula": "Al4C1.875Si1.125", "space_group": "P1", "property": "random alloy", "of": {"alloy": "Al4(C1-xSix)3", "x": 0.375}, "method": {"name": "r²SCAN on a special quasirandom cell of 56 atoms, at 0 K and without the entropy of mixing; the gap is HSE06's without spin–orbit coupling, from that cell's highest filled level to its lowest empty one", "program": "The DFT code, and icet 4.0 for the arrangement", "known_error": "In our tests on 27 semiconductors to which it gave under 1 eV, HSE06 missed the measured gap by 0.2 eV on average."}, "notes": ["The gap is that of one small arrangement, whose outermost levels may lie on a few atoms, so it can differ in a larger cell.", "Neither end member was found to have moments, and the cell was calculated without spin.", "Si is spread evenly over 3 kinds of site, though real atoms may prefer one."], "caution": "Some of these results are doubtful; see the notes after them.", "values": {"band_gap_eV": 0.51, "mixing_energy_meV_per_atom": 147.6, "interaction_parameter_eV_per_shared_site": 1.469, "formation_energy_eV_per_atom": 0.082, "density_g_per_cm3": 2.66, "volume_Å3_per_atom": 14.47, "volume_above_vegards_law_percent": -0.7, "mean_lengths_of_the_given_structures_bonds_Å": {"Al–C": 2.06, "Al–Si": 2.45}}, "structure": {"cell": {"a": 3.615, "b": 3.615, "c": 9.22, "alpha": 78.69, "beta": 78.69, "gamma": 60}, "sites": [["Al", "1a", 0, 0, 0], ["Al", "1a", 0.0776, 0.2442, 0.2673], ["Al", "1a", 0.335, 0.5017, 0.495], ["Al", "1a", 0.9126, 0.0792, 0.7623], [{"C": 0.625, "Si": 0.375}, "1a", 0.2063, 0.373, 0.8811], [{"C": 0.625, "Si": 0.375}, "1a", 0.4259, 0.5926, 0.2222], [{"C": 0.625, "Si": 0.375}, "1a", 0.9866, 0.1533, 0.5401]], "relaxed_in": "r²SCAN", "starting_structure": "one between the relaxed Al4C3 and Al4Si3, both begun in the structure of Al4C3, which is a measured one from the Crystallography Open Database"}, "ground_state": {"method": "r²SCAN", "program": "dft", "energy_above_hull_meV_per_atom": 233}, "notes_on_the_results": {"notes": ["The cell didn't keep the structure that is given, since its atoms moved up to 1.7 Å from their sites and it was strained by 4%, so its values are those of a distorted form.", "By a learned potential, Al4Si3 would distort in this structure and gain 8 meV per atom. Its energy and volume leave that out, while the alloy's cell was free to distort, so the mixing energy may be too low, and the departure from Vegard's law may be the distortion's.", "Among measured and predicted phases the hull is of Al, SiC (P6_3mc) and Al4C3 (R-3m), and lies 85 meV per atom below the end members in this structure, from which the mixing energy is taken.", "The distances are means over each shared site's 1 or 3 or 4 nearest atoms in the structure that is given, and leave out any bond that the cell has formed since.", "The structure is the supercell's average, in Al4C3's symmetry, and the atoms lie up to 1.71 Å from its sites. A learned potential took the relaxation's first steps, and DFT finished it.", "The formation energy is relative to fcc Al, graphite and diamond Si."]}, "run_times": {"this_property": ["r²SCAN single point, 2 runs (7 atoms): 3 s (121 k-points, spin-polarised) and 3 s (578 k-points) on 4 vCPUs (AMD EPYC).", "r²SCAN relaxation (7 atoms, 121 k-points, 5 steps): 3 s on 4 vCPUs (AMD EPYC).", "r²SCAN single point with band energies, 2 runs (7 atoms, 121 k-points): 3 s (bands at 95 k-points) and 9 s (bands at 22 k-points) on 4 vCPUs.", "The learned potential PET-MAD, first guess at the structure, which DFT may not use (7 atoms): 16 s on 4 vCPUs (AMD EPYC).", "r²SCAN single point, 5 runs (7 atoms): from 6 s (100 k-points, spin-polarised) to 9 s (338 k-points, spin-polarised, light settings) on 4 vCPUs (AMD EPYC), summing to 38 s.", "r²SCAN single point (56 atoms, 120 k-points): 79 s on 16 vCPUs (AMD EPYC).", "r²SCAN relaxation, 3 runs: from 6 s (7 atoms, 338 k-points, 6 steps) to 47 s (56 atoms, 48 k-points, 4 steps) on 16 vCPUs (AMD EPYC), summing to 60 s.", "r²SCAN relaxation, 2 runs (7 atoms): 6 s (98 k-points, 3 steps) and 10 s (121 k-points, 7 steps) on 4 vCPUs (AMD EPYC).", "r²SCAN single point with band energies, 3 runs: from 7 s (7 atoms, 392 k-points, bands at 180 k-points) to 2.2 min (56 atoms, 36 k-points, bands at 125 k-points) on 16 vCPUs (AMD EPYC), summing to 3.3 min.", "The learned potential PET-MAD, relaxations of the shaken end members, with the choice of their supercell (56 atoms): 84 s on 4 vCPUs (AMD EPYC).", "icet and the learned potential PET-MAD, search for a special quasirandom structure, and its relaxation to start DFT from (56 atoms): 43 s on 4 vCPUs (Intel Xeon).", "r²SCAN relaxation, unconverged, 2 runs (56 atoms, 48 k-points, 6 steps): 1.7 to 1.9 min each on 16 vCPUs (AMD EPYC).", "HSE06 single point with band energies, 2 runs (56 atoms, 12 k-points): 53 s (bands at 5 k-points) and 73 s (bands at 7 k-points) on 32 vCPUs (AMD EPYC).", "Together these used 3.8 vCPU-hours.", "Its runs, timed or not, include those on its pure end members."]}}